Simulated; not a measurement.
{"material": "amorphous SiO₂/largely crystalline HfO₂ with an oxide layer of 50% Ba and 50% Bi", "family": "dipole layers between amorphous silica and largely crystalline hafnia", "design": {"dopant": "Ba", "codopant": "Bi", "share": 50}, "added_cations_1e14_per_cm2": {"Ba": 3.63, "Bi": 3.63}, "method": "Learned potentials made this structure. NEP89 quenched the two films, and PET-MAD relaxed them, and then, with every mass set to 25 u, melted the middle of the stack at 5000 K, held it at 3200 K for 4.5 ps, cooled it to 1400 K in 9 ps and then to 100 K, and relaxed it. r²SCAN at 500 eV (PAW, Γ point, dipole correction) then relaxed it for up to 12 steps, towards 0.12 eV/Å. Atoms tagged 0 stayed where the potentials put them, and those tagged 2 moved as one body. The undoped stacks' and crystalline oxides' values were calculated beforehand in the DFT code, with the same PAW files. A threshold shift is the vacuum step of a blank, which is the same stack with a layer of HfO₂, less this stack's.", "check_against_measurements": "This method missed its check: for six elements, differences between mean shifts were 0.32 V off, where 0.25 was allowed and predicting no change gives 0.44. That supports a large change's direction, and not its size. The other quantities are unchecked. No measured shift was compared for Ba. No measured shift was compared for Bi.", "limits": "There is no silicon channel, gate metal or fixed charge, and the layer was put at the interface by hand. The potentials have no explicit long-range electrostatics. PET-MAD's energies favour large dipoles more than r²SCAN's do, so it probably exaggerates differences between layers. The slab's free faces can set its gap. The melt's height is fixed by an assumed volume for each oxide, which the added thickness mostly repeats.", "note": "This is one small glass. Its step scatters from glass to glass by 0.6 to 1.2 V, depending on the layer, so only the mean of many is a prediction. A state's shares are as the DFT code divides it among the atoms, and another division would give other shares.", "zero_of_the_shifts": "The blank only adds HfO₂ to HfO₂, which should shift nothing, yet its vacuum step lies 0.26 ± 0.05 V from that of the stack with no layer, for an unknown cause. So the zero of these shifts is unsure by about that much, and those from the blank were mostly more negative than the measured ones.", "threshold_shift_of_all_cells_V": {"mean": -1.156, "standard_error": 0.077, "cells": 127, "mean_from_the_stack_with_no_layer": -0.893}, "r2SCAN": {"vacuum_step_hafnia_less_silica_eV": -0.093, "slab_gap_eV": 2.982, "highest_filled_state_shares": {"O": 0.94, "Si": 0.0, "Hf": 0.05, "Bi": 0.0, "Ba": 0.01}, "lowest_empty_state_shares": {"O": 0.43, "Si": 0.06, "Hf": 0.0, "Bi": 0.51, "Ba": 0.0}, "threshold_shift_V": -1.273, "largest_force_left_eV_per_angstrom": 0.113, "dopants": {"Ba": {"effective_coordination_number": 5.31, "oxygen_bond_angstrom": 2.683, "share_of_its_oxygens_on_Si": 0.65, "share_of_its_oxygens_on_Hf": 0.55}, "Bi": {"effective_coordination_number": 3.25, "oxygen_bond_angstrom": 2.14, "share_of_its_oxygens_on_Si": 0.83, "share_of_its_oxygens_on_Hf": 0.08}}, "Si_O_Si_bridges": 39, "oxygens_on_one_Si": 19, "O_O_bonds": 0}, "structure_from_the_learned_potentials": {"cell_angstrom": [10.5, 10.5, 30.0], "elements": "O O O O O Si Si O Si Si Si Si O O O O O O Si O O O Si O Si Si O Si Si O O O O O O Si O O O O Si O O O O Si Si Si O O O Si Si Si O O O O O O O Si O O O Si O O Si Si O O Hf O O O Hf Hf O O O O Hf O O Hf O O Hf O Hf O O O Hf O O O O O Hf Hf O O O O O O O Hf O O O O O O O Hf Hf Hf Hf O O O O O Hf O O Hf Hf O O Hf Hf O O Hf Hf O Hf Hf O O O O O Bi Bi O O Ba O O Ba O Bi O Ba O Ba Bi", "tags": "000111011101001011000011101100111010001100010100101011000010011110001111122112112121112111222211122221122222211211121122211122222212112112111221111111111111111111", "positions_angstrom": [[0.65, 7.372, 8.787], [7.923, 1.244, 9.016], [8.606, 9.774, 6.003], [1.33, 5.102, 16.499], [1.973, 0.783, 11.576], [7.63, 6.783, 10.182], [7.054, 9.508, 6.445], [6.525, 7.532, 11.032], [8.584, 4.123, 9.599], [5.085, 7.865, 11.747], [3.577, 5.791, 7.378], [8.489, 9.625, 17.925], [9.646, 9.429, 8.31], [1.666, 3.479, 5.451], [9.006, 7.67, 10.345], [0.365, 2.667, 7.549], [1.631, 6.029, 11.004], [5.143, 3.638, 18.936], [6.63, 6.561, 7.181], [2.725, 1.775, 7.072], [2.504, 6.864, 6.778], [7.392, 6.573, 8.625], [8.608, 9.906, 14.784], [7.335, 0.671, 11.611], [8.403, 1.365, 10.571], [6.426, 0.661, 8.753], [5.389, 0.556, 9.961], [0.503, 4.844, 11.178], [10.016, 9.482, 6.742], [9.395, 3.806, 5.678], [10.116, 4.664, 9.777], [7.713, 5.206, 10.506], [7.023, 8.842, 17.603], [0.58, 0.2, 6.559], [4.859, 1.729, 12.223], [1.262, 1.297, 7.562], [8.175, 3.65, 7.991], [7.003, 2.709, 5.752], [8.408, 2.953, 10.724], [3.95, 7.294, 10.669], [0.353, 3.848, 6.402], [1.536, 0.612, 8.991], [5.041, 6.431, 7.469], [5.148, 9.502, 11.998], [3.737, 4.37, 6.632], [0.15, 6.202, 16.283], [5.783, 1.675, 6.061], [3.136, 2.977, 6.067], [10.079, 5.367, 12.432], [4.432, 2.27, 5.334], [7.079, 10.496, 14.81], [7.929, 3.869, 6.404], [3.151, 5.88, 10.409], [0.911, 0.281, 10.509], [6.676, 9.743, 8.018], [6.801, 7.912, 6.276], [5.627, 1.62, 7.695], [6.175, 0.134, 5.619], [4.936, 7.16, 13.154], [0.434, 5.36, 7.019], [0.163, 8.031, 6.326], [10.175, 8.416, 9.486], [0.598, 9.183, 10.573], [3.913, 4.651, 11.145], [9.767, 0.354, 14.129], [0.928, 6.899, 7.232], [2.892, 5.455, 8.809], [7.207, 5.324, 6.294], [5.666, 0.483, 11.572], [2.032, 3.721, 15.93], [1.261, 3.437, 11.465], [3.039, 3.912, 14.731], [7.591, 4.842, 17.087], [1.517, 0.063, 22.653], [10.261, 8.168, 24.663], [6.721, 6.444, 21.019], [6.603, 7.746, 19.39], [3.264, 1.48, 23.137], [8.595, 8.474, 19.308], [10.194, 1.212, 20.941], [6.766, 0.11, 24.608], [6.785, 3.895, 20.794], [10.262, 6.728, 23.14], [1.592, 6.32, 19.084], [5.068, 6.335, 18.912], [8.485, 4.992, 20.414], [5.013, 7.843, 22.85], [10.368, 9.163, 21.04], [1.36, 0.072, 20.519], [1.844, 1.106, 18.855], [5.014, 9.316, 24.238], [8.525, 5.315, 22.654], [3.264, 0.111, 24.61], [8.51, 7.841, 22.852], [3.427, 2.365, 18.998], [3.303, 0.968, 20.975], [6.802, 1.255, 20.974], [6.76, 8.169, 24.666], [5.013, 2.594, 22.846], [6.765, 5.359, 24.609], [5.014, 4.066, 24.237], [1.475, 5.076, 20.606], [1.931, 8.862, 19.524], [10.266, 5.36, 24.613], [3.264, 5.361, 24.611], [3.264, 8.171, 24.664], [8.525, 0.063, 22.654], [1.516, 5.313, 22.654], [10.266, 0.109, 24.611], [0.115, 7.855, 19.424], [10.355, 4.032, 20.261], [8.514, 2.592, 22.851], [3.359, 6.383, 21.014], [4.718, 8.788, 19.582], [0.008, 7.383, 17.389], [1.513, 7.841, 22.853], [6.267, 5.53, 15.896], [3.329, 7.46, 18.881], [3.262, 6.731, 23.139], [6.761, 6.73, 23.14], [1.514, 9.316, 24.239], [8.296, 3.649, 18.83], [7.06, 2.716, 17.018], [10.166, 9.936, 18.518], [5.018, 0.067, 22.653], [10.266, 2.919, 24.661], [8.514, 9.315, 24.239], [6.762, 2.92, 24.662], [1.517, 2.592, 22.85], [1.516, 4.065, 24.238], [8.679, 10.218, 20.619], [3.266, 2.919, 24.663], [6.835, 9.231, 20.829], [5.021, 5.044, 20.495], [6.763, 1.482, 23.138], [10.164, 6.486, 20.923], [9.282, 5.318, 16.208], [8.517, 4.065, 24.238], [5.175, 10.437, 20.578], [5.053, 1.104, 18.912], [6.733, 2.421, 19.227], [10.265, 1.478, 23.137], [5.015, 5.316, 22.652], [3.058, 3.821, 20.366], [0.524, 7.035, 14.91], [2.681, 3.048, 17.282], [8.088, 2.898, 14.409], [10.258, 7.463, 13.054], [10.05, 2.447, 13.764], [7.822, 6.066, 18.72], [9.913, 0.877, 10.773], [1.382, 9.627, 16.613], [9.053, 9.865, 16.367], [0.739, 2.679, 15.553], [5.559, 7.985, 15.585], [8.57, 8.438, 14.079], [6.421, 1.966, 15.183], [3.337, 8.072, 17.054], [5.047, 4.676, 13.565], [7.994, 0.548, 18.741], [10.239, 2.283, 18.078], [3.142, 2.507, 10.832]]}, "structure_after_r2SCAN": {"cell_angstrom": [10.5, 10.5, 30.0], "elements": "O O O O O Si Si O Si Si Si Si O O O O O O Si O O O Si O Si Si O Si Si O O O O O O Si O O O O Si O O O O Si Si Si O O O Si Si Si O O O O O O O Si O O O Si O O Si Si O O Hf O O O Hf Hf O O O O Hf O O Hf O O Hf O Hf O O O Hf O O O O O Hf Hf O O O O O O O Hf O O O O O O O Hf Hf Hf Hf O O O O O Hf O O Hf Hf O O Hf Hf O O Hf Hf O Hf Hf O O O O O Bi Bi O O Ba O O Ba O Bi O Ba O Ba Bi", "tags": "000111011101001011000011101100111010001100010100101011000010011110001111122112112121112111222211122221122222211211121122211122222212112112111221111111111111111111", "positions_angstrom": [[0.65, 7.372, 8.787], [7.923, 1.244, 9.016], [8.606, 9.774, 6.003], [2.03, 4.383, 16.301], [2.015, 0.724, 11.574], [7.668, 6.781, 10.176], [7.054, 9.508, 6.445], [6.552, 7.542, 10.986], [8.583, 4.086, 9.6], [5.146, 7.768, 11.788], [3.577, 5.791, 7.378], [9.358, 8.948, 17.745], [9.646, 9.429, 8.31], [1.666, 3.479, 5.451], [9.032, 7.66, 10.334], [0.365, 2.667, 7.549], [1.688, 5.888, 10.982], [5.979, 2.924, 18.747], [6.63, 6.561, 7.181], [2.725, 1.775, 7.072], [2.504, 6.864, 6.778], [7.392, 6.573, 8.625], [9.246, 9.383, 14.68], [7.357, 0.576, 11.58], [8.41, 1.344, 10.578], [6.426, 0.661, 8.753], [5.387, 0.467, 9.944], [0.559, 4.69, 11.101], [10.016, 9.482, 6.742], [9.395, 3.806, 5.678], [10.142, 4.535, 9.726], [7.765, 5.207, 10.503], [7.912, 8.144, 17.405], [0.58, 0.2, 6.559], [4.924, 1.656, 12.162], [1.262, 1.297, 7.562], [8.175, 3.65, 7.991], [7.003, 2.709, 5.752], [8.331, 2.932, 10.729], [3.971, 7.212, 10.741], [0.353, 3.848, 6.402], [1.536, 0.612, 8.991], [5.041, 6.431, 7.469], [5.161, 9.418, 12.023], [3.737, 4.37, 6.632], [0.879, 5.511, 16.069], [5.783, 1.675, 6.061], [3.136, 2.977, 6.067], [10.158, 5.214, 12.347], [4.432, 2.27, 5.334], [7.729, 9.978, 14.74], [7.929, 3.869, 6.404], [3.216, 5.793, 10.413], [0.931, 0.27, 10.505], [6.676, 9.743, 8.018], [6.801, 7.912, 6.276], [5.627, 1.62, 7.695], [6.175, 0.134, 5.619], [5.127, 6.986, 13.157], [0.434, 5.36, 7.019], [0.163, 8.031, 6.326], [10.18, 8.418, 9.488], [0.611, 9.184, 10.557], [4.014, 4.546, 11.072], [10.376, -0.295, 13.837], [0.928, 6.899, 7.232], [2.892, 5.455, 8.809], [7.207, 5.324, 6.294], [5.692, 0.374, 11.549], [2.762, 3.015, 15.747], [1.353, 3.303, 11.325], [3.636, 3.262, 14.455], [8.342, 4.152, 16.887], [2.359, -0.7, 22.45], [11.104, 7.406, 24.46], [7.562, 5.707, 20.811], [7.452, 7.033, 19.207], [4.106, 0.717, 22.933], [9.44, 7.769, 19.133], [11.043, 0.466, 20.724], [7.608, -0.653, 24.405], [7.633, 3.16, 20.591], [11.104, 5.965, 22.936], [2.424, 5.594, 18.873], [5.921, 5.609, 18.704], [9.323, 4.262, 20.201], [5.855, 7.08, 22.646], [11.227, 8.43, 20.829], [2.214, -0.662, 20.306], [2.703, 0.378, 18.626], [5.856, 8.553, 24.035], [9.367, 4.552, 22.45], [4.106, -0.652, 24.406], [9.353, 7.078, 22.648], [4.267, 1.654, 18.763], [4.143, 0.222, 20.765], [7.62, 0.522, 20.775], [7.602, 7.406, 24.463], [5.855, 1.831, 22.643], [7.607, 4.596, 24.405], [5.856, 3.303, 24.034], [2.301, 4.344, 20.399], [2.769, 8.138, 19.287], [11.109, 4.597, 24.41], [4.106, 4.598, 24.408], [4.107, 7.408, 24.461], [9.367, -0.7, 22.45], [2.358, 4.55, 22.451], [11.108, -0.654, 24.408], [0.953, 7.119, 19.227], [11.187, 3.298, 20.038], [9.356, 1.829, 22.648], [4.201, 5.64, 20.796], [5.565, 8.064, 19.361], [0.774, 6.677, 17.192], [2.355, 7.078, 22.65], [6.991, 4.81, 15.68], [4.172, 6.722, 18.69], [4.104, 5.968, 22.935], [7.603, 5.967, 22.936], [2.356, 8.553, 24.036], [9.108, 2.943, 18.594], [7.805, 2.05, 16.8], [11.022, 9.189, 18.295], [5.861, -0.696, 22.45], [11.108, 2.156, 24.457], [9.356, 8.552, 24.035], [7.604, 2.157, 24.459], [2.359, 1.828, 22.646], [2.358, 3.302, 24.035], [9.521, 9.477, 20.448], [4.108, 2.156, 24.46], [7.665, 8.502, 20.639], [5.864, 4.319, 20.295], [7.605, 0.719, 22.934], [11.001, 5.743, 20.721], [9.996, 4.661, 15.964], [9.359, 3.302, 24.035], [6.007, 9.711, 20.372], [5.888, 0.383, 18.698], [7.565, 1.696, 19.036], [11.107, 0.715, 22.934], [5.857, 4.553, 22.449], [3.867, 3.081, 20.135], [1.26, 6.372, 14.713], [3.557, 2.397, 17.042], [8.886, 2.296, 14.206], [10.818, 7.116, 13.037], [10.844, 1.796, 13.64], [8.652, 5.36, 18.514], [9.943, 0.91, 10.758], [2.236, 8.882, 16.407], [9.853, 9.369, 16.195], [1.52, 1.903, 15.452], [6.392, 7.39, 15.484], [9.108, 7.858, 14.095], [7.154, 1.506, 14.932], [4.168, 7.317, 16.855], [5.506, 4.37, 13.396], [8.852, -0.148, 18.58], [11.051, 1.532, 17.925], [3.267, 2.418, 10.783]]}, "run_times": ["melt and quench of 2 cells with the learned potential PET-MAD, 64 runs (162 atoms): 2,281 to 5,493 s each on 4 vCPUs (AMD EPYC, Intel Xeon).", "r²SCAN relaxation, 128 runs (162 atoms): 98 to 1,058 s each on 16 vCPUs (AMD EPYC, Intel Xeon).", "HSE06 single point, 4 runs (162 atoms): 398 to 1,083 s each on 16 vCPUs (AMD EPYC, Intel Xeon)."]}